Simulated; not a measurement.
{"material": "amorphous Al₂Si₂O₇ on Ge", "family": "amorphous insulators on silicon, germanium and other cubic channels", "design": {"channel": "Ge", "host": "Al", "guest": "Si", "share": 0.5, "nitrogen": 0}, "what": "one cell of amorphous Al₂Si₂O₇", "formula": "Al22O77Si22", "method": "Quenched from the melt with the learned potential PET-MAD, which also gave the vibrations, and relaxed with its cell in r²SCAN (our DFT code). The gap with vibrations is from one snapshot, so its difference from the gap at rest is noisy. A gap is at Γ. It passes over one filled level for every 20 anions, and up to as many empty ones that are spread over fewer than ten atoms. The optical permittivity is from r²SCAN in VASP.", "check_against_measurements": {"summary": "This method failed its check, against internal photoemission from one group on 12 channels and photoemission from seven groups on silicon. Between channels, a change in the insulator's conduction edge over the channel's valence edge was 0.68 eV off (root mean square), where 0.5 was allowed and predicting no change gives 0.70. A change of insulator was 0.69 eV off for electrons, against 0.64, and 0.87 for holes, against 0.92. Without silica, both were about twice as far off as predicting no change. Against internal photoemission, the conduction edges of insulators other than silica lay 0.5 eV too low on silicon, on average, and 0.5 eV too high on germanium. Barriers for holes were 0.7 eV too high on average, and Al₂O₃'s and HfO₂'s on silicon 0.9 to 2.3 eV too high. Nine of the alloy channels weren't compared, SiGe among them. The channel's gap, which the barrier for electrons subtracts, is unchecked, as are the density, the permittivity and the bonds.", "properties": {}}, "caveats": ["By our own rule, a cell is partly crystallised if its cations' strongest Bragg peak is over half a perfect crystal's. Glassy ones have 0.15 to 0.4 of it, and some lie between.", "The hybrid's gaps of these glasses can miss those of real films by about 2 eV either way. Silica's is 9.9 eV against a measured 8.9 (Afanas'ev and Stesmans, 2000)."], "quench_ps": 13.8, "partly_crystallised": false, "density_g_cm3": 2.424, "optical_permittivity_zz": 2.271, "gap_ev": {"r2scan": 4.987, "hse06": 6.086, "dielectric_dependent_pbe0": 8.791, "dielectric_dependent_pbe0_with_vibrations": 8.615}, "cations": {"Al": {"anions_around": 4.136, "median_bond_angstrom": 1.774}, "Si": {"anions_around": 4.0, "median_bond_angstrom": 1.614}}, "largest_force_left_ev_angstrom": 0.031, "structure_from_learned_potential": {"lattice_angstrom": [[11.835, 0.0, 0.0], [0.0, 11.835, 0.0], [0.0, 0.0, 11.835]], "sites_fractional": [["O", 0.2034, 0.8318, 0.4268], ["Al", 0.1218, 0.5849, 0.9437], ["Si", 0.2019, 0.4149, 0.7767], ["Al", 0.204, 0.965, 0.8358], ["Si", 0.6311, 0.5346, 0.9883], ["O", 0.2128, 0.0861, 0.7402], ["O", 0.299, 0.1929, 0.9212], ["O", 0.9121, 0.8171, 0.3924], ["O", 0.6953, 0.1142, 0.4222], ["Si", 0.204, 0.6939, 0.4242], ["O", 0.2797, 0.0258, 0.5108], ["Si", 0.0175, 0.2909, 0.5224], ["O", 0.3298, 0.9777, 0.9071], ["O", 0.4476, 0.7523, 0.6289], ["Si", 0.7987, 0.2539, 0.9336], ["Al", 0.6946, 0.3249, 0.6924], ["O", 0.8249, 0.6384, 0.841], ["Al", 0.5357, 0.6319, 0.3028], ["O", 0.9564, 0.0139, 0.7561], ["Si", 0.4244, 0.6442, 0.5478], ["O", 0.9269, 0.5512, 0.6134], ["O", 0.3571, 0.2127, 0.6219], ["O", 0.7037, 0.0473, 0.719], ["O", 0.6431, 0.5121, 0.2837], ["O", 0.2448, 0.6548, 0.3018], ["O", 0.8635, 0.578, 0.3883], ["Si", 0.843, 0.9312, 0.4027], ["O", 0.449, 0.5559, 0.2167], ["Si", 0.5276, 0.4478, 0.1978], ["O", 0.4732, 0.9414, 0.3788], ["O", 0.7677, 0.3866, 0.4175], ["O", 0.7394, 0.227, 0.5866], ["Si", 0.6174, 0.0854, 0.0358], ["O", 0.9338, 0.7947, 0.6995], ["O", 0.2545, 0.3328, 0.3121], ["O", 0.6269, 0.6511, 0.0641], ["O", 0.0995, 0.0831, 0.9087], ["O", 0.538, 0.2972, 0.6737], ["Al", 0.1153, 0.3628, 0.2933], ["Si", 0.661, 0.9569, 0.809], ["O", 0.5276, 0.0865, 0.576], ["O", 0.6617, 0.7025, 0.6852], ["Si", 0.5715, 0.8057, 0.643], ["Al", 0.7776, 0.2418, 0.4353], ["Si", 0.1862, 0.1767, 0.8475], ["O", 0.0912, 0.4748, 0.1998], ["Al", 0.7978, 0.7407, 0.747], ["Al", 0.6922, 0.0815, 0.5734], ["Si", 0.1645, 0.958, 0.4577], ["O", 0.8871, 0.0301, 0.3139], ["O", 0.7289, 0.3131, 0.8343], ["O", 0.1153, 0.0385, 0.3588], ["O", 0.6054, 0.7568, 0.2573], ["Al", 0.953, 0.9366, 0.6348], ["O", 0.4697, 0.1157, 0.7968], ["O", 0.577, 0.5514, 0.8659], ["Si", 0.8696, 0.5321, 0.9082], ["Al", 0.9833, 0.5429, 0.4802], ["O", 0.6269, 0.8561, 0.5305], ["O", 0.8387, 0.9718, 0.5363], ["O", 0.4823, 0.1135, 0.0207], ["O", 0.1845, 0.6495, 0.0548], ["Al", 0.0005, 0.1257, 0.3355], ["Al", 0.1598, 0.6193, 0.1914], ["O", 0.7996, 0.6647, 0.2093], ["Al", 0.8399, 0.8739, 0.9686], ["Al", 0.4263, 0.0553, 0.4518], ["O", 0.3223, 0.4069, 0.7204], ["O", 0.7015, 0.1849, 0.0016], ["O", 0.902, 0.1934, 0.8646], ["O", 0.1317, 0.2244, 0.5421], ["O", 0.4789, 0.3387, 0.2585], ["O", 0.9336, 0.2059, 0.4507], ["Si", 0.976, 0.455, 0.6946], ["O", 0.2922, 0.6407, 0.5179], ["Si", 0.6984, 0.7333, 0.1471], ["Al", 0.9076, 0.702, 0.3066], ["O", 0.5728, 0.4367, 0.0703], ["O", 0.8714, 0.3067, 0.0389], ["O", 0.6347, 0.9892, 0.9376], ["O", 0.0412, 0.4022, 0.4345], ["O", 0.9718, 0.5501, 0.0031], ["Al", 0.2325, 0.1391, 0.6001], ["O", 0.9615, 0.8046, 0.9268], ["Al", 0.4201, 0.3888, 0.6143], ["Al", 0.8803, 0.2921, 0.1815], ["O", 0.4074, 0.3878, 0.4681], ["Al", 0.9597, 0.5376, 0.1507], ["O", 0.9493, 0.3343, 0.6304], ["Al", 0.5905, 0.8604, 0.3828], ["O", 0.0131, 0.6651, 0.2131], ["O", 0.8922, 0.0099, 0.979], ["O", 0.0778, 0.6465, 0.447], ["O", 0.7604, 0.86, 0.8327], ["Si", 0.7767, 0.4834, 0.327], ["O", 0.1333, 0.8538, 0.7868], ["O", 0.477, 0.5392, 0.6254], ["Si", 0.9558, 0.0714, 0.8773], ["O", 0.7873, 0.2179, 0.2671], ["O", 0.1123, 0.4667, 0.686], ["O", 0.0757, 0.9584, 0.5601], ["O", 0.6455, 0.0482, 0.162], ["Si", 0.0269, 0.7733, 0.8128], ["O", 0.7553, 0.8351, 0.0815], ["O", 0.4014, 0.1787, 0.383], ["O", 0.5035, 0.6679, 0.4379], ["Al", 0.6039, 0.5585, 0.7203], ["O", 0.0179, 0.2504, 0.2465], ["O", 0.1401, 0.2887, 0.7955], ["Al", 0.7292, 0.0755, 0.2783], ["O", 0.5586, 0.8883, 0.7497], ["O", 0.9256, 0.4445, 0.8202], ["O", 0.7631, 0.4953, 0.985], ["Si", 0.4766, 0.1723, 0.6735], ["O", 0.7208, 0.9217, 0.3395], ["Si", 0.3815, 0.3095, 0.3585], ["Si", 0.3989, 0.0957, 0.9152], ["O", 0.1986, 0.4715, 0.8978], ["O", 0.0701, 0.6471, 0.8206], ["O", 0.8591, 0.4427, 0.2187], ["O", 0.6958, 0.4659, 0.6637]]}, "structure_after_r2scan": {"lattice_angstrom": [[11.637, -0.06, -0.058], [-0.06, 12.477, 0.11], [-0.058, 0.11, 11.529]], "sites_fractional": [["O", 0.1894, 0.8333, 0.4356], ["Al", 0.1326, 0.5822, 0.9419], ["Si", 0.2006, 0.4058, 0.7837], ["Al", 0.1975, 0.9744, 0.8503], ["Si", 0.6309, 0.5437, 0.99], ["O", 0.2045, 0.0878, 0.7492], ["O", 0.299, 0.1906, 0.9291], ["O", 0.9249, 0.8193, 0.3569], ["O", 0.7002, 0.1114, 0.4268], ["Si", 0.1936, 0.7016, 0.4293], ["O", 0.2885, 0.0268, 0.499], ["Si", 0.0138, 0.2871, 0.5229], ["O", 0.3281, 0.9855, 0.9186], ["O", 0.4462, 0.7463, 0.6356], ["Si", 0.7985, 0.2521, 0.9289], ["Al", 0.6823, 0.3323, 0.6885], ["O", 0.8338, 0.6352, 0.8302], ["Al", 0.5296, 0.6371, 0.3033], ["O", 0.96, 0.0138, 0.7587], ["Si", 0.413, 0.6451, 0.5552], ["O", 0.9248, 0.5352, 0.6083], ["O", 0.3372, 0.202, 0.622], ["O", 0.7121, 0.041, 0.7091], ["O", 0.6411, 0.5178, 0.285], ["O", 0.2428, 0.6684, 0.3066], ["O", 0.8643, 0.57, 0.3833], ["Si", 0.859, 0.9253, 0.3884], ["O", 0.4433, 0.5596, 0.2174], ["Si", 0.5245, 0.4587, 0.2005], ["O", 0.4837, 0.9582, 0.3718], ["O", 0.7644, 0.3818, 0.4105], ["O", 0.7259, 0.2383, 0.5839], ["Si", 0.6229, 0.0808, 0.0317], ["O", 0.9446, 0.7985, 0.7042], ["O", 0.2558, 0.3259, 0.3154], ["O", 0.6235, 0.655, 0.0632], ["O", 0.0961, 0.0868, 0.9214], ["O", 0.5255, 0.2973, 0.6755], ["Al", 0.1171, 0.359, 0.2943], ["Si", 0.6651, 0.9543, 0.8011], ["O", 0.5206, 0.0983, 0.578], ["O", 0.6652, 0.7037, 0.686], ["Si", 0.5724, 0.7994, 0.6384], ["Al", 0.7715, 0.2428, 0.4292], ["Si", 0.1832, 0.1768, 0.8541], ["O", 0.0998, 0.4719, 0.204], ["Al", 0.8038, 0.7452, 0.7496], ["Al", 0.6765, 0.1032, 0.5781], ["Si", 0.1704, 0.9594, 0.4563], ["O", 0.8911, 0.0349, 0.3071], ["O", 0.729, 0.3144, 0.8295], ["O", 0.1108, 0.0354, 0.3587], ["O", 0.5993, 0.7594, 0.2579], ["Al", 0.9698, 0.9355, 0.6392], ["O", 0.467, 0.12, 0.7991], ["O", 0.5774, 0.5587, 0.8636], ["Si", 0.872, 0.5336, 0.9049], ["Al", 0.986, 0.5337, 0.4752], ["O", 0.6229, 0.8377, 0.5174], ["O", 0.8713, 0.9487, 0.5247], ["O", 0.487, 0.1107, 0.0265], ["O", 0.1997, 0.6395, 0.0556], ["Al", 0.0014, 0.1292, 0.3378], ["Al", 0.1664, 0.6144, 0.1943], ["O", 0.7955, 0.6698, 0.2107], ["Al", 0.8423, 0.8728, 0.9715], ["Al", 0.4315, 0.0647, 0.4435], ["O", 0.3219, 0.3963, 0.7258], ["O", 0.7035, 0.1794, 0.9952], ["O", 0.899, 0.1856, 0.8648], ["O", 0.1247, 0.2156, 0.5369], ["O", 0.4794, 0.3509, 0.2586], ["O", 0.9266, 0.2074, 0.4501], ["Si", 0.9728, 0.4445, 0.6938], ["O", 0.2765, 0.6494, 0.5313], ["Si", 0.695, 0.7355, 0.1469], ["Al", 0.9134, 0.6941, 0.3027], ["O", 0.5709, 0.4491, 0.0708], ["O", 0.8689, 0.3087, 0.0347], ["O", 0.6353, 0.9916, 0.9292], ["O", 0.0413, 0.3971, 0.4353], ["O", 0.9803, 0.5462, 0.9981], ["Al", 0.2169, 0.1207, 0.5976], ["O", 0.9595, 0.7964, 0.9356], ["Al", 0.4229, 0.3996, 0.6194], ["Al", 0.8763, 0.2938, 0.1816], ["O", 0.4094, 0.3855, 0.4722], ["Al", 0.9672, 0.5267, 0.1482], ["O", 0.9477, 0.3277, 0.6344], ["Al", 0.5936, 0.8703, 0.3716], ["O", 0.015, 0.6492, 0.2072], ["O", 0.8925, 0.0028, 0.9819], ["O", 0.0661, 0.6476, 0.4429], ["O", 0.7632, 0.86, 0.8305], ["Si", 0.775, 0.4805, 0.3245], ["O", 0.1364, 0.8613, 0.8048], ["O", 0.466, 0.5437, 0.6332], ["Si", 0.9532, 0.07, 0.8807], ["O", 0.7828, 0.2167, 0.2655], ["O", 0.1112, 0.4583, 0.6897], ["O", 0.1019, 0.978, 0.5771], ["O", 0.6556, 0.0432, 0.1597], ["Si", 0.0354, 0.7741, 0.8231], ["O", 0.7478, 0.8353, 0.0791], ["O", 0.4163, 0.1872, 0.3791], ["O", 0.4874, 0.6575, 0.4398], ["Al", 0.6046, 0.565, 0.7168], ["O", 0.0176, 0.2526, 0.2474], ["O", 0.1366, 0.2865, 0.807], ["Al", 0.7357, 0.0741, 0.2805], ["O", 0.563, 0.8877, 0.7378], ["O", 0.9191, 0.4424, 0.821], ["O", 0.7648, 0.5058, 0.9879], ["Si", 0.4604, 0.1786, 0.6737], ["O", 0.7281, 0.9253, 0.3362], ["Si", 0.3867, 0.3108, 0.3608], ["Si", 0.3982, 0.0978, 0.9212], ["O", 0.1974, 0.4662, 0.9029], ["O", 0.0858, 0.6566, 0.8222], ["O", 0.8582, 0.4402, 0.2141], ["O", 0.6798, 0.466, 0.6566]]}, "run_times": ["r²SCAN and HSE06 on the channel's crystal in our DFT code (8 atoms): 44 s on 16 vCPUs (Intel Xeon).", "melt, quench and vibrations of the glass with PET-MAD, 6 runs (121 atoms): 1,973 to 2,787 s each on 4 vCPUs (AMD EPYC).", "r²SCAN relaxation of the glass in our DFT code, 6 runs (121 atoms): 88 to 274 s each on 16 vCPUs (AMD EPYC).", "levels of the glass in our DFT code, once with HSE06 and twice with dielectric-dependent PBE0, 6 runs (121 atoms): 221 to 248 s each on 16 vCPUs (AMD EPYC).", "melt and quench of the insulator on the channel with PET-MAD, 10 runs (247 atoms): 1,041 to 1,520 s each on 16 vCPUs (AMD EPYC, Intel Xeon).", "r²SCAN relaxation of the stack in our DFT code, 10 runs (247 atoms): 175 to 383 s each on 16 vCPUs (AMD EPYC, Intel Xeon)."]}